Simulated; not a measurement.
{"film": "amorphous InGaZnO₄", "defect": "one added H", "method": "Plane-wave PAW DFT in VASP 6.6.1, with the potentials In_d, Ga_d_GW, Zn, O and H, at 450 eV, in a periodic amorphous cell of about 72 metal atoms, made self-consistent at the one k-point (¼, ¼, ¼). Each run begins with a rough one in PBEsol, which in a charged cell gives a BRMIX warning, as it starts from neutral atoms. Every run is a single point at a structure that r²SCAN relaxed in our DFT code, in a cell that a learned potential had quenched. A defect's structure is a minimum from a search about one site. It needn't be the lowest there, nor its charge the stable one. The cell has one defect for about 100 O, and a uniform background cancels any charge. Its O are matched to the perfect film's by the least movement, which also names any vacant site, and a distance from the defect is from the nearest of that site and its H. r²SCAN and LAK are meta-GGAs, and HSE06 is a screened hybrid. A quadrupole coupling, as NMR sees it, is C_Q = eQV_zz/h, where V_zz is the largest principal value in size of the electric field gradient at the nucleus, with the atoms at rest and no spin. η is that tensor's asymmetry, from 0 to 1, and near 1 the sign of C_Q means little. Q is 2.85783 for ²H, −25.58 for ¹⁷O, 772 for ¹¹⁵In, 107 for ⁷¹Ga and 122 for ⁶⁷Zn, in mb (Pyykkö, Mol. Phys. 116, 1328, 2018), the last good to 8%. The cores are frozen, so their polarisation is left out. The atoms described are any H, any hydroxyl's O, the nearest metal to any H on metal and, where electrons are trapped, the nearby metal or pair of metals whose spheres gain most s electrons in r²SCAN. Beside an H, those must also match the metals that hold the electrons in our DFT code. If that leaves no O or no metal, the most changed one is added, which is that within 4 Å whose 1s level the defect moves most, up or down. In, Ga and Zn count as bonded to O within 2.65, 2.35 and 2.5 Å, and to H within 2.45, 2.2 and 2.25, and H to O within 1.3.", "film's_making": "The film is modelled by 8 cubic, periodic and stoichiometric cells of 168 atoms, with no surface and no hydrogen of their own. A learned potential cooled each from a melt, at 10 K/ps from 1,900 to 700 K, at no pressure. r²SCAN relaxed the cells to zero pressure, though a cube keeps a shear stress of about 1 GPa, and aged them: it put a vacancy (neutral, and +2) or a proton at each O, or a hydride beside each metal atom, relaxed, undid that and relaxed again, and kept any form that was over 0.04 eV lower with no O–O or metal–metal bond. A wider search can still find lower ones. A sputtered or ALD film isn't made so, and its structure may differ.", "known_errors": "Against PySCF's r²SCAN with all electrons in 11 small molecules, the gradients at In, Ga and Zn were on average 10 to 12% too small with the usual potentials, and 2 to 4% with semicore ones, which free the next s and p shells. With either they were about 4% too small at O, and 3% too large at H. In four cells of amorphous InGaZnO₄, semicore potentials raised In's by 10%, Ga's by 9% and Zn's by 4%. No value here is corrected for that. In five defects' cells with the usual potentials, a cutoff of 600 eV or four k-points moved an element's in r²SCAN by under 1% on average. No larger cell was tried, and no second code has repeated a film.", "lab_check": "Against seven measured couplings of Zn, Ga and O in crystalline oxides and hydroxides, r²SCAN's median miss was 20%, which misses our bar of 15%, LAK's 20% and HSE06's 18%. r²SCAN's were 20 to 26% too small at three Ga, 43% at the one Zn, and up to 17% too large at three O. With semicore potentials, which we tried afterwards, its median miss was 18%. We found none at In or H, or in a film.", "series": "Quadrupole couplings: added H atoms in amorphous InGaZnO₄", "cell": {"name": "cell 2, site 148", "atoms_with_no_defect": "In24 Ga24 Zn24 O96", "side_Å": 12.93, "film's_density_g/cm³": 5.84}, "charge": "+1", "hydrogen_is": "a hydroxyl", "atoms_within_4_Å_of_the_defect_or_described_below,_by_their_numbers_in_this_cell,_xyz_in_Å": "H 168: 0.00 0.00 0.00; O 126: 0.73 0.45 -0.48; O 111: -1.53 -0.90 0.57; Ga 38: 0.45 -0.19 -2.36; O 147: -0.01 -1.94 -1.63; In 20: 1.73 1.28 1.40; O 130: 0.88 -0.27 2.52; Ga 39: -2.76 0.51 0.06; Ga 37: -1.56 -2.32 -0.60; O 167: 0.05 2.40 1.56; Zn 50: 0.50 -2.03 2.11; O 92: -2.12 1.84 -0.96; Zn 59: -0.79 2.94 -0.06; Zn 64: 1.84 -2.47 -1.06; O 135: 2.27 -0.79 -2.29; O 153: 0.04 1.48 -3.04; O 78: 1.10 -3.19 0.61; Ga 33: 3.22 0.52 -1.42; O 79: -2.96 1.00 1.81; O 75: 3.46 1.02 0.34; Zn 63: -2.50 -1.01 2.46; In 3: -1.23 1.79 3.07; Zn 71: -1.95 1.91 -2.86", "about_this_form": ["The film doesn't go back once this defect is undone, so its changes include a lasting rearrangement."], "nuclei": [{"nucleus": "²H of atom 168", "is": "a hydroxyl's H", "neighbours_(and_how_many_O_each_metal_has)": "nearest O at 0.982 and 1.86 Å; its O has Ga at 2.00 Å (5 O), In at 2.28 Å (5 O)", "C_Q_MHz": {"r²SCAN": 0.241, "LAK": 0.24, "HSE06": 0.242}, "η": {"r²SCAN": 0.1, "LAK": 0.1, "HSE06": 0.1}}, {"nucleus": "¹⁷O of atom 126", "is": "a hydroxyl's O", "neighbours_(and_how_many_O_each_metal_has)": "Ga at 2.00 Å (5 O), In at 2.28 Å (5 O); H at 0.982 Å", "from_the_defect_Å": 0.98, "in_the_perfect_film": "Ga at 1.84 Å (5 O), Zn at 2.05 Å (6 O), In at 2.09 Å (5 O)", "moved_from_there_Å": 1.53, "in_the_perfect_film_in_r²SCAN": {"C_Q_MHz": 3.93, "η": 0.14}, "C_Q_MHz": {"r²SCAN": 6.63, "LAK": 6.5, "HSE06": 6.78}, "η": {"r²SCAN": 0.73, "LAK": 0.84, "HSE06": 0.7}}, {"nucleus": "⁷¹Ga of atom 33", "is": "the most changed metal within 4 Å", "neighbours": "O at 1.82, 1.84, 1.85 and 1.90 Å; nearest metal Ga at 3.01 Å", "from_the_defect_Å": 3.55, "in_the_perfect_film": "O at 1.84, 1.84, 1.91, 1.95 and 2.11 Å; nearest metal Zn at 2.94 Å", "moved_from_there_Å": 0.2, "in_the_perfect_film_in_r²SCAN": {"C_Q_MHz": -18.3, "η": 0.06}, "C_Q_MHz": {"r²SCAN": 25.2, "LAK": 25.3, "HSE06": 25.8}, "η": {"r²SCAN": 0.31, "LAK": 0.31, "HSE06": 0.32}}], "other_atoms_within_4_Å": {"columns": "the atom (and its neighbours), its distance from the defect in Å, C_Q in MHz in the perfect film in r²SCAN, the same here in r²SCAN, LAK and HSE06, and η here in r²SCAN", "rows": ["O 111 (Ga2Zn) 1.86 4.42 3.40 3.27 3.49 0.60", "Ga 38 (5 O, was 4 O) 2.41 28.0 22.4 22.4 23.2 0.89", "O 147 (Ga3Zn) 2.54 -2.86 -1.80 -1.73 -1.89 0.48", "In 20 (5 O) 2.57 -160 -278 -275 -293 0.57", "O 130 (In2Zn, was In3Zn) 2.69 1.29 3.05 2.67 3.32 0.01", "Ga 39 (4 O) 2.80 20.9 22.1 22.2 23.1 0.28", "Ga 37 (4 O) 2.86 28.4 24.4 24.5 25.2 0.02", "O 167 (In2Zn) 2.86 5.32 5.15 4.80 5.37 0.41", "Zn 50 (4 O) 2.97 -31.4 -26.2 -26.5 -27.3 0.61", "O 92 (GaZn2) 2.97 5.00 5.05 4.68 5.22 0.43", "Zn 59 (4 O) 3.05 19.7 20.1 20.5 20.6 0.55", "Zn 64 (5 O, was 6 O) 3.25 3.0 19.8 20.4 19.9 0.08", "O 135 (Ga2Zn2) 3.32 4.31 3.60 3.39 3.71 0.41", "O 153 (Ga2Zn) 3.38 5.60 5.82 5.51 5.96 0.12", "O 78 (In2Zn2) 3.43 2.96 2.85 2.80 2.83 0.27", "O 79 (InGaZn2) 3.61 2.06 2.31 2.10 2.47 0.64", "O 75 (In2Ga, was In2GaZn) 3.62 -2.30 4.92 4.47 5.22 0.32", "Zn 63 (5 O) 3.65 -17.8 -20.1 -20.4 -21.0 0.67", "In 3 (5 O, was 6 O) 3.76 124 146 144 156 0.22", "Zn 71 (4 O) 3.95 -24.3 -22.6 -22.7 -23.4 0.69"]}, "run_times": ["r²SCAN ground state, with core levels and field gradients, in VASP, 2 runs (168 to 169 atoms): 575 to 1,333 s each on 16 vCPUs (AMD EPYC, Intel Xeon).", "LAK ground state, with core levels and field gradients, in VASP (169 atoms): 1,084 s on 16 vCPUs (AMD EPYC).", "HSE06 ground state, with core levels and field gradients, in VASP (169 atoms): 2,008 s on 16 vCPUs (Intel Xeon)."]}